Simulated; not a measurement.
{"property": "adsorption energy", "adsorbate": "H2O2", "adsorbate_name": "hydrogen peroxide", "adsorbate_formula": "H2O2", "surface": "bare rutile SnO₂(110)", "series": ["Adsorption of oxidants on bare rutile SnO₂(110), changing the oxidant", "Adsorption of H2O2 on bare oxides, changing the oxide", "Adsorption of H2O2 on rutile SnO₂(110), changing how the surface is ended"], "definition": "The energy of the slab with one adsorbate, less those of the relaxed clean slab and the free adsorbate, so that a negative one means binding. It has no zero-point, thermal or spin–orbit term.", "method": "Plane-wave PAW DFT, with a dipole correction and Gaussian smearing of 0.01 eV, extrapolated to none. r²SCAN+rVV10 relaxed the slabs at a cutoff of 570 eV with the Γ point. rev-vdW-DF2, RPBE-D3, HSE06-D3 and ωB97M-V are self-consistent single points on those structures, at 510 eV (570 for ωB97M-V). D3 is the dftd3 library's, with zero damping for RPBE and Becke–Johnson damping for HSE06. The free adsorbate is in a box, at Γ. The DFT code's cutoffs are the middle of a smooth edge, and its single points have its search for lower electronic states. The slab's runs have no spin, and that with the adsorbate was tested for a magnetic state.", "slab": "The slab was cut from the bulk crystal, with 4 trilayers, of which the lowest 2 are held. Its back is bare and relaxed. Its cell has 96 O and 48 Sn, and one adsorbate on one side, which is 0.78 per nm².", "search": "The learned potential PET-MAD with D3 proposed poses from 80 starts and 48 further moves, and a second search proposed other sites for a product. DFT took a few steps in 12 trials, and went on to relax 6. The search was for the whole molecule, and didn't look for its reactions, whose products may lie much lower. Starts were put in contact, so a barrier may lie between the gas and a structure here.", "known_errors": "Against 25 measured energies of small molecules on bare MgO, TiO₂ and ZnO, r²SCAN+rVV10 passed our check. It missed them by 0.12 eV on average (20% of their mean), always binding too strongly, and changes between like cases by 0.08 eV (23%). The other methods' errors in the energies were 9% in rev-vdW-DF2, 17% in RPBE-D3, 24% in HSE06-D3 and 19% in ωB97M-V. In 76 adsorptions of molecules on silicon and, less often, its oxide and nitride, mostly weak ones, the mean differences from our values corrected to CCSD(T) were 8% (0.05 eV) for r²SCAN+rVV10, 10% for rev-vdW-DF2, 12% for ωB97M-V, 15% for RPBE-D3 and 17% for HSE06-D3. In 70 random cases, two searches that were at least as thorough as this one differed by over 0.05 eV in five (by up to 1.2 eV, or about 50%), and in a sixth only one of them found a minimum with the molecule whole. So a lower structure is missed in a few per cent or more. In 25 cases, 1.3 to 2 times the area moved the energy by 0.02 eV on average (1%), and 0.19 at most. In 27 cases on nine crystalline faces, a slab half as thick again moved it by 0.01 eV on average (1%) and 0.08 at most, but on rutile TiO₂(110) the thickness moved it by up to 0.3 eV (12%).", "notes": ["Binding on this face changes with the number of layers. On the bare slab, split water is bound about 0.1 eV (6%) more weakly than with five or six."], "adsorption_energy_eV": {"r²SCAN+rVV10": -1.66, "rev-vdW-DF2": -1.4, "RPBE-D3": -1.19, "HSE06-D3": -1.52, "ωB97M-V": -1.64}, "agreement": "The 5 functionals agree on the sign. They span 0.47 eV, or 28% of r²SCAN+rVV10's value.", "lower_product_from_another_start": {"about": "So in r²SCAN+rVV10 the whole adsorbate is at best metastable. The barrier to this wasn't calculated and may be high, and other products may lie lower.", "binding": "It is split into HO2 (bonded to the surface's Sn) and H (bonded to the surface's O). Within the adsorbate 1 O–H bond opened.", "energy_from_the_same_zero_eV": {"r²SCAN+rVV10": -2.24, "rev-vdW-DF2": -1.88, "RPBE-D3": -1.62, "HSE06-D3": -2.03, "ωB97M-V": -2.26}}, "log10_of_the_desorption_rate_per_s": {"about": "Only an estimate, which takes the binding energy for the barrier. Its prefactor of 1e15 per second is assumed, and could be off by two or three powers of ten. Each 0.1 eV of error in the energy is about another, and r²SCAN+rVV10 mostly binds too strongly, so the true rate is probably higher, and may lie outside the range. A reaction may come first.", "150 °C": {"r²SCAN+rVV10": -5, "range_over_the_functionals": [-5, 1]}, "300 °C": {"r²SCAN+rVV10": 0, "range_over_the_functionals": [0, 5]}}, "in_r²SCAN+rVV10": {"geometry": {"about": "A bond here is a distance within 0.4 Å of the sum of two covalent radii, or 0.3 Å with H.", "binding": "1 of its O is bonded to 1 Sn of the surface. It donates 1 hydrogen bond.", "bonds_to_the_surface": {"adsorbate O (which had bonds to 1 H and 1 O) to surface Sn (which had bonds to 5 O)": {"ang": [2.22], "bond_index_ICOBI": [0.32]}}, "hydrogen_bonds_ang": [{"adsorbate O–H···O": 1.65}], "height_of_its_lowest_O_over_the_outermost_O_ang": 0.7, "its_most_changed_bonds_free_and_adsorbed_ang": {"O–H": [[0.965, 1.017], [0.966, 0.977]], "O–O": [[1.451, 1.459]]}, "angles_free_and_adsorbed_deg": {"at its bonded O": [[100.2], [102.5]]}, "largest_move_in_the_slab_but_for_H_ang": {"O": 0.17}, "shortest_distance_to_its_periodic_images_ang": 10.25}, "parts_of_the_energy_eV": {"straining_the_slab": 0.18, "straining_the_adsorbate": 0.13, "joining_the_two_in_those_shapes": -1.97}, "rVV10's_term_within_the_whole_eV": -0.21, "bader_charges_e": {"net_on_the_adsorbate's_atoms": 0.04, "at_its_closest_bonds_before_and_after": {"adsorbate O (which had bonds to 1 H and 1 O)": [-0.57, -0.69], "surface Sn (which had bonds to 5 O)": [2.53, 2.59]}}, "dipole_of_the_free_adsorbate_debye": 1.75, "shift_of_the_vacuum_level_on_adsorption_eV": -0.2, "vibrations": {"about": "Harmonic and unscaled. The slab is fixed. Modes against the surface are rough, and those under 100 cm⁻¹ aren't listed.", "free_per_cm": [3758, 3757, 1439, 1333, 942, 377], "adsorbed_per_cm": [3611, 2827, 1627, 1261, 920, 852, 642, 355, 223, 187, 125], "change_of_zero_point_energy_on_adsorption_eV": 0.07}, "structure": {"about": "In Å, from the slab's nearest atom, with z along the outward normal.", "cell_ang": [[11.709, 0.0, 0.0], [4.018, 10.997, 0.0], [0.0, 0.0, 30.0]], "adsorbate": ["O -0.75 2.14 1.39", "O -2.00 2.47 0.70", "H -0.54 1.25 0.94", "H -2.22 3.35 1.08"], "nearest_atoms_of_the_slab": ["O 0.00 0.00 0.00", "Sn -1.83 2.60 -1.50", "O -3.67 5.23 0.00", "O 0.23 2.49 -1.41", "O -3.89 2.68 -1.35", "O -2.44 0.63 -1.41", "O -1.20 4.55 -1.32", "Sn 1.41 0.79 -1.21", "Sn -1.23 -1.06 -1.19", "O 2.70 1.69 -0.01", "Sn -2.42 6.25 -1.18", "Sn -5.05 4.41 -1.18", "Sn -4.46 0.75 -1.59", "O 0.13 -0.21 -2.61", "O -2.53 -1.97 0.00"]}}, "orbital_levels_from_the_vacuum_eV": {"about": "A thin slab's edges differ from a thick crystal's, and may be those of either face. An empty level within 1.2 eV of the vacuum is left out.", "r²SCAN+rVV10": {"clean_slab_over_the_whole_zone": {"highest_filled": -7.83, "lowest_empty": -6.4}, "free_adsorbate": {"highest_filled": -6.84}, "with_the_adsorbate_on_the_mesh": {"highest_filled": -7.66, "lowest_empty": -6.18, "shares_of_those_on_the_adsorbate": [0.0, 0.0]}}, "HSE06": {"clean_slab_over_the_whole_zone": {"highest_filled": -8.64, "lowest_empty": -6.22}, "free_adsorbate": {"highest_filled": -7.98}, "with_the_adsorbate_on_the_mesh": {"highest_filled": -8.47, "lowest_empty": -6.0, "shares_of_those_on_the_adsorbate": [0.0, 0.0]}}}, "runs_below": "They are those on the slab with its adsorbate, and any that ran out of memory. The references' had like inputs, and are left out with their warnings. The first steps were stopped after six on purpose, which the DFT code can call a failure.", "run_times": ["search for poses with the learned potential PET-MAD-S 1.6.0 and D3 (148 atoms): 1,672 s on 16 vCPUs (AMD EPYC).", "r²SCAN+rVV10 first steps from several poses in the DFT code, 4 runs (148 atoms): 252 to 419 s each on 8 vCPUs (AMD EPYC, Intel Xeon).", "r²SCAN+rVV10 relaxation, 5 runs (148 atoms): 51 to 267 s each on 8 vCPUs (AMD EPYC, Intel Xeon).", "relaxations with a learned potential, and not DFT (148 atoms): 34 s on one shared H100.", "r²SCAN+rVV10 forces at displaced structures, for vibrations, in the DFT code (148 atoms): 3,114 s on 8 vCPUs (Intel Xeon).", "r²SCAN+rVV10 single point, 2 runs (148 atoms): 322 to 570 s each on 8 vCPUs (Intel Xeon).", "rev-vdW-DF2 and RPBE single points, 2 runs (148 atoms): 76 to 79 s each on 8 vCPUs (Intel Xeon).", "HSE06 single point, 2 runs (148 atoms): 596 to 631 s each on 8 vCPUs (AMD EPYC, Intel Xeon).", "ωB97M-V single point, 2 runs (148 atoms): 1,952 to 3,422 s each on 8 vCPUs (Intel Xeon)."]}